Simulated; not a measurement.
{"formula": "Pt2Sc2O7", "space_group": "Fd-3m", "property": "core-level shift in X-ray photoemission", "of": {"line": "Sc 2p", "reference": "scandium, in space group 194"}, "method": {"name": "r²SCAN without spin–orbit coupling, with a core electron taken out of one atom in a supercell of 88 atoms, and the valence electrons relaxed (ΔSCF). Our own script subtracts the reference crystal's result", "program": "VASP 6.6.1, with our DFT code and pydefect 0.10.1 for a charged supercell's images", "known_error": "In our tests on 16 lines of oxides with a gap, 11 shifts were 0.4 to 1.5 eV above the measured ones, by 1.1 on average, and the others, which were Ti's and those of the narrow-gap Bi₂O₂Se, were up to 0.8 below them."}, "notes": ["The hole leaves the supercell charged. The screening part includes a correction of +0.31 eV for its periodic images, with the electrons' permittivity of 6.7 that our DFT code gives in r²SCAN.", "Counted from the valence band's top, as the known error's measurements of such crystals are too, a shift tells as much of that top as of the atom's charge. Counted from the Fermi level, as most spectra are, the line would lie higher by up to that top's real distance from the conduction band. The top is r²SCAN's, whose error differs between kinds of state, so a small shift between two crystals with unlike tops may be the functional's.", "A positive shift is a higher binding energy than the reference's. The initial-state part is from the level's depth in the ground state, and the screening part is positive where the hole is screened less well than in the reference. Satellites, vibrations and surfaces are left out.", "The level's depth is from the crystal's own cell, and the screening part from two runs of the supercell with the same settings, with the hole and without. There the hole's atom is a species of its own, and the others may have softer PAW files.", "The reference was calculated at its measured structure.", "The remaining notes are on the crystal's structure and ground state.", "In our tests on compounds of Rh, Ir, Pd, Pt or Au with oxygen or a halogen, the gap in r²SCAN was typically 30 to 50% narrower than HSE06's, which may itself be too wide."], "values": {"binding_energy_from_the_valence_band_top_eV": 399.68, "binding_energy_shift_eV": 1.38, "initial_state_part_eV": -0.7, "screening_part_eV": 2.08, "counted_from": "the valence band's top", "reference_counted_from": "the Fermi level"}, "structure": {"origin_choice": 2, "cell": {"a": 9.86}, "sites": [["Pt", "16c", 0, 0, 0], ["Sc", "16d", 0.5, 0.5, 0.5], ["O", "8b", 0.375, 0.375, 0.375], ["O", "48f", 0.3486, 0.125, 0.125]], "relaxed_in": "r²SCAN", "starting_structure": "a calculated one from the Materials Project"}, "ground_state": {"method": "r²SCAN", "program": "our DFT code", "energy_above_hull_meV_per_atom": 0, "magnetic_order": "none"}, "run_times": {"this_property": ["Our DFT code, r²SCAN DFPT permittivity and Born charges with their ground state (22 atoms, 5×5×5 k-mesh, further k-points of its own for the field's response): 16 s on 16 vCPUs (AMD EPYC).", "pydefect, image-charge correction: 2 s on 4 vCPUs (AMD EPYC).", "Its runs, timed or not, include those on its reference."]}}